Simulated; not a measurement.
{"formula": "LiVO3", "space_group": "C2/c", "property": "band gap under pressure", "method": {"name": "r²SCAN, from cells of slightly less and more volume with the shape and atoms relaxed, at 0 K", "program": "dft", "known_error": "In our tests of r²SCAN on nine mostly stiff crystals without moments, the gap's dE/d ln V was on average 1.0 eV from the measured one and its dE/dP 7 meV per GPa, though a soft crystal's error per GPa can be many times that."}, "notes": ["The remaining notes are on the crystal's structure and ground state.", "In a chromate or an alkali metal's vanadate, the gap in r²SCAN can be too wide, as four were by 15 to 23% in our tests."], "caution": "Some of these results are doubtful; see the notes after them.", "structure": {"cell": {"a": 10.228, "b": 8.348, "c": 5.838, "beta": 111.24}, "sites": [["Li", "4e", 0, 0.0794, 0.25], ["Li", "4e", 0, 0.7214, 0.25], ["V", "8f", 0.2149, 0.4047, 0.2357], ["O", "8f", 0.1119, 0.1116, 0.6635], ["O", "8f", 0.1475, 0.4707, 0.9224], ["O", "8f", 0.1478, 0.2266, 0.221]], "relaxed_in": "r²SCAN", "starting_structure": "a calculated one from the Materials Project"}, "values": {"gap_slope_with_pressure_meV_per_GPa": 9.4, "gap_slope_with_log_volume_eV": -0.44, "least_direct_gap_slope_with_log_volume_eV": -0.01, "hydrostatic_bulk_modulus_GPa": 47.0}, "ground_state": {"method": "r²SCAN", "program": "dft", "energy_above_hull_meV_per_atom": 0, "band_gap_eV": 3.42, "magnetic_order": "none"}, "notes_on_the_results": {"notes": ["With 2% less and more volume (steps of 0.02 in ln V), and the shape and atoms relaxed, the pressure changes by +0.99 and −0.89 GPa, which is a bulk modulus of 47.0 GPa. Each 1% of volume changes a by 0.19%, b by 0.65% and c by 0.13%, and the angles too.", "The r²SCAN gap changes by +10 meV when squeezed and by −8 meV when stretched, so dE/d ln V is −0.44 eV and dE/dP is 9.4 meV per GPa.", "The least direct gap changes by +1 meV when squeezed and by +1 meV when stretched, so its dE/d ln V is −0.01 eV and its dE/dP is 0.3 meV per GPa. The two sides differ, so that slope is rough.", "Its elastic constants didn't settle whether the structure is mechanically stable, and these results are for it with its symmetry kept.", "A slope of under 1 eV in the volume is within the method's error, so even its sign is unsure."]}, "run_times": {"this_property": ["r²SCAN relaxation in a fixed cell, 7 runs (20 atoms, 175 k-points): from 13 s (2 steps) to 27 s (6 steps) on 16 vCPUs (AMD EPYC), summing to 2.2 min.", "r²SCAN single point with band energies, 3 runs (20 atoms, 36 k-points): from 6 s (bands at 61 k-points) to 9 s (bands at 48 k-points) on 16 vCPUs (AMD EPYC), summing to 23 s.", "Together these used 41 vCPU-minutes."]}}